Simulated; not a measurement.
{"subject": "A step of wet etching: the Ga–N bond of Ga(NH₂)₂(NH₃)–NHGa(NH₂)₂(NH₃), attacked in water by HF₂⁻, with 3 further water molecules", "context": "The cluster is a free molecule that stands for one site of GaN, with no lattice to hold it. A metal starts with at most four neighbours here, fewer than it has in many solids, and so may react far more easily than its film. Its levels include its uptake of water, which is taken to be fast, so they aren't like for like with a nonmetal's. It can take up only the case's own few waters, which it shares with any second metal, so it may still have too few. The etchant is met in buffered and dilute HF. Clusters and etchants are crossed systematically, so this needn't be a workable etch, and one step's rate isn't a film's etch rate.", "cluster_smiles": "[NH2][Ga]([NH2])(<-[NH3])[NH:2][Ga:1]([NH2])([NH2])<-[NH3]", "etchant_smiles": "[F-:3].F", "numbered_atoms": "1 is the centre, 2 leaves it, and 3 or an atom like it attacks. Protons on N, O, S and halogens are free to move, so the names are of the starting forms.", "total_charge": -1, "method": {"search": "A learned potential (OrbMol-v2), with a correction for the solvent that we fitted to DFT, searched at random for the complexes, intermediates and saddles, with protons passing directly or by way of the other molecules. It kept only paths on which the named etchant breaks the named bond, though a water may bind the centre too, and which leave the cluster's other bonds whole. So an attack by another of the molecules, on another bond or on a capping group may be faster. It also left out structures with a further bridge to a metal, which can be much lower. Most of that search ran on a quicker network that we taught to copy the potential, which then refined the lowest. A second search tried more of the waters on each metal, and other ways of sharing them and their protons, at the minima and saddles of the likelier paths, and a third did so again at those that then seemed to decide the barrier. DFT converged those that seemed clearly lower, and ωB97M-V chose among them. B3LYP-D4 binds each of a metal's ligands about 10 kJ/mol more weakly than ωB97M-V. That, and its liking for H₃O⁺, were then allowed for in choosing those forms, the paths and the side wells. All structures are closed shells, so no path by way of radicals, or of the solid's own electrons and holes, was searched.", "structures_and_vibrations": "B3LYP-D4 in PySCF, in a C-PCM continuum of water with SMD's radii (but at least 2 Å for metals), then converged the lowest candidates, followed each saddle downhill to both its ends by relaxations in short steps, and gave the vibrations, by differences of its forces. Its basis is def2-SVP on H to F, and def2-TZVP on heavier atoms without the main groups' f functions, with diffuse functions on N, chalcogens and halogens. Every structure, vibration and energy here is from DFT or beyond. ", "energies": "Final energies are single points by PySCF, in the def2-TZVPD basis with density fitting, in SMD's continuum of water at 25 °C, with SMD18's radii for Br and I and at least 2 Å for each metal. Elements past Kr have def2's scalar-relativistic core potentials, and there is no other relativity, no spin–orbit coupling and no counterpoise correction. The second continuum is C-PCM, with 1.2 times the van der Waals radii (1.32 Å for H, and at least 2.4 Å for metals) and no surface tensions. The values in a vacuum are on the same structures. There most ions with two or more negative charges don't bind their last electrons, which only the basis holds in. CCSD(T) is a composite estimate of its basis limit in a vacuum, with ωB97M-V's solvation energy added: Hartree–Fock in quadruple zeta, MP2's correlation extrapolated from triple and quadruple zeta (both by PySCF), and Psi4's DLPNO-CCSD(T) less its local MP2 in triple zeta, with its normal cut-offs, but for a tight one on pairs and looser ones on triples. The bases are jun-cc-pV(n+d)Z for H, B to F and Al to Cl, cc-pwCVnZ for the d block, and aug-cc-pwCVnZ less its highest diffuse shell for the heavier p block, with core potentials from Cu on. The d block's outer cores and the heavier p block's d shells are correlated, and other cores are frozen. On 14 small reactions of ours, the local approximation was 0.014 eV (0.6% of their mean size) from canonical CCSD(T) on average, and at most 0.04 eV (3%), and bound every complex a little too weakly.", "charges_and_bond_orders": "Charges, Wiberg's bond orders (both in intrinsic atomic orbitals) and frontier levels are ωB97M-V's in SMD. Atoms are numbered by their lines in that point's own structure, and angles are in degrees.", "free_energies": "A free energy adds to each method's energy the zero-point and thermal terms of a rigid rotor and harmonic oscillator, with Grimme's free-rotor entropy for soft modes, at 1 mol/L. Each state is the lowest arrangement that was found for it, with no symmetry number or entropy of conformers, so values are for one bond. Changes of conformer and of hydrogen bonds, the moves of protons away from an intermediate's centre or within the reactants' and products' complexes, and a metal's uptake of water are all taken to be fast.", "barriers_and_rates": "The barrier is the largest rise in free energy along the path, from the separate reactants, their complex, or any intermediate that is reached before that rise's top. B3LYP-D4, with estimated thermal terms, judges which minima off the path are so reached. But where such a minimum seemed deep enough to raise the barrier, and its way in lay within about 30 kJ/mol of that top, ωB97M-V at 25 °C settles it for all methods. Every method's barrier is along the path that is lowest by ωB97M-V, which needn't be its own lowest. Rates are Eyring's, with no tunnelling or recrossing. The continuum is that of pure water at 25 °C at every temperature, which is a rough stand-in for a hot or concentrated bath, and its own entropy is counted in the energy. Bringing molecules together costs a gas's entropy here, so a barrier from the separate reactants probably grows too fast with temperature, by roughly 15 kJ/mol in 100 K, and these rates give no reliable activation energy."}, "known_errors": "These calculations missed their check against measurements, in every method. On 31 measured rates of molecules in water, ωB97M-V's barriers are 13 kJ/mol (17%) off on average, which is over a hundredfold in rate. It orders 49 of 53 clearly different pairs of molecules' rates rightly, but its differences are about as far off as the measured ones are large. Against 19 etch rates of Si, Ge and their compounds, each taken as one site's barrier, it's 27 kJ/mol (30%) off, and orders only 16 of 21 clear pairs rightly, so it doesn't predict selectivities. Its 22 activation energies are 30 kJ/mol (51%) too low on average. No molecule tested an oxidation, fluoride's attack on Si, or any bond of Si or Ge but Si–O, and nothing tested HfO₂, ZrO₂, a low-k film or any III–V compound but AlN. For metals, ωB97M-V's barriers are 15 kJ/mol (29%) too low on average for eight exchanges on dissolved Al and Ga. Against nine etch rates of metals' oxides they are 44 (54%) too low, and order only 8 of 14 clear pairs rightly. In our own tests, three new searches in place of the one, with an earlier and less thorough way of following them up, moved 102 barriers by 4 kJ/mol (6%) on average, 13 of them by over 10, and by at most 26. Converging and vibrating the structures again in a triple-zeta basis on every atom moved 21 smaller cases' barriers by 1.2 kJ/mol (1.4%) on average, and by at most 4. The forces leave out the grid's response. Adding it, on a finer grid, moved 34 structures' free energies by 0.3 kJ/mol on average (0.4% of a typical barrier), and by at most 3.", "separate_reactants": {"about": "The zero of every level is the cluster alone at 1 mol/L, and the etchant together with its waters at 1 mol/L, each in the continuum. The cluster's form has NH₂(Ga) and NH₂(Ga)(Ga) in place of the named form's NH(Ga)(Ga) and NH₃(Ga), since none was found that is clearly lower by ωB97M-V. Its metal has taken up no more water there, so the other levels include any that it then binds. The etchant's waters are arranged as in a further search, for forms with fewer hydrogen bonds, whose softer vibrations lower the free energy. ", "cluster": {"centre": "Ga6", "centre's_charge": 1.19, "centre's_neighbours": [{"atoms": "Ga6–N5", "group": "NH₂(Ga), which leaves", "length_ang": 2.028, "bond_order": 0.47, "charge": -0.95, "hydrogen_bonds_accepted": 0}, {"atoms": "Ga6–N7", "group": "NH₂", "length_ang": 1.913, "bond_order": 0.76, "charge": -1.05, "hydrogen_bonds_accepted": 0, "angle_from_the_leaving_atom": 103}, {"atoms": "Ga6–N8", "group": "NH₂", "length_ang": 1.934, "bond_order": 0.66, "charge": -1.02, "hydrogen_bonds_accepted": 1, "angle_from_the_leaving_atom": 101}, {"atoms": "Ga6–N9", "group": "NH₂", "length_ang": 1.904, "bond_order": 0.76, "charge": -1.05, "hydrogen_bonds_accepted": 0, "angle_from_the_leaving_atom": 113}], "highest_filled_eV": -8.627, "lowest_empty_eV": 0.492}, "etchant_with_its_waters": {"molecules": "HF₂⁻ + 3 H₂O", "highest_filled_eV": -11.33, "imaginary_modes_counted_as_real_per_cm": ["52i"]}}, "mechanism": "binding first: the metal takes a new group, beside its waters or in place of one, and the bond breaks afterwards", "lowest_path_found": [{"point": "the reactants' complex", "molecules": "Ga₂H₂₂N₇O₃⁺ + 2 F⁻", "free_energy_at_25_C_kJ_per_mol": {"ωB97M-V": -109.0, "PBE0-D3(BJ)": -94.1, "r²SCAN-D4": -122.5, "LC-ωPBE-D3(BJ)": -99.9, "ωB97M-V in C-PCM": -84.6}, "energy_without_thermal_terms_by_ωB97M-V_kJ_per_mol": -226.0, "centre": "Ga6", "centre's_charge": 1.18, "centre's_neighbours": [{"atoms": "Ga6–N5", "group": "NH₂(Ga), which leaves", "length_ang": 1.98, "bond_order": 0.54, "charge": -0.93, "hydrogen_bonds_accepted": 0}, {"atoms": "Ga6–N7", "group": "NH₃", "length_ang": 2.181, "bond_order": 0.37, "charge": -0.78, "hydrogen_bonds_accepted": 0, "angle_from_the_leaving_atom": 91}, {"atoms": "Ga6–N8", "group": "NH₃", "length_ang": 2.216, "bond_order": 0.35, "charge": -0.79, "hydrogen_bonds_accepted": 0, "angle_from_the_leaving_atom": 90}, {"atoms": "Ga6–N9", "group": "NH₂", "length_ang": 1.911, "bond_order": 0.77, "charge": -1.04, "hydrogen_bonds_accepted": 0, "angle_from_the_leaving_atom": 124}, {"atoms": "Ga6–O13", "group": "OH", "length_ang": 1.89, "bond_order": 0.62, "charge": -0.97, "hydrogen_bonds_accepted": 1, "angle_from_the_leaving_atom": 116}], "imaginary_modes_counted_as_real_per_cm": ["95i"]}, {"point": "saddle 1", "what": "Between the two ends of its descents, Ga6–F10 forms.", "unstable_mode_per_cm": "122i", "that_mode_mostly_changes": ["Ga6–F10"], "free_energy_at_25_C_kJ_per_mol": {"ωB97M-V": -73.8, "PBE0-D3(BJ)": -51.0, "r²SCAN-D4": -85.7, "LC-ωPBE-D3(BJ)": -57.7, "ωB97M-V in C-PCM": -44.6}, "energy_without_thermal_terms_by_ωB97M-V_kJ_per_mol": -185.9, "centre": "Ga6", "centre's_charge": 1.19, "centre's_neighbours": [{"atoms": "Ga6–N5", "group": "NH₂(Ga), which leaves", "length_ang": 2.04, "bond_order": 0.49, "charge": -0.92, "hydrogen_bonds_accepted": 0}, {"atoms": "Ga6–N7", "group": "NH₃", "length_ang": 2.105, "bond_order": 0.41, "charge": -0.78, "hydrogen_bonds_accepted": 0, "angle_from_the_leaving_atom": 89}, {"atoms": "Ga6–N8", "group": "NH₂", "length_ang": 1.96, "bond_order": 0.65, "charge": -1.03, "hydrogen_bonds_accepted": 1, "angle_from_the_leaving_atom": 93}, {"atoms": "Ga6–N9", "group": "NH₃", "length_ang": 2.174, "bond_order": 0.35, "charge": -0.78, "hydrogen_bonds_accepted": 0, "angle_from_the_leaving_atom": 164}, {"atoms": "Ga6–F10", "group": "F", "length_ang": 2.56, "bond_order": 0.16, "charge": -0.77, "hydrogen_bonds_accepted": 1, "angle_from_the_leaving_atom": 94}, {"atoms": "Ga6–O12", "group": "OH", "length_ang": 1.947, "bond_order": 0.56, "charge": -1.0, "hydrogen_bonds_accepted": 0, "angle_from_the_leaving_atom": 100}], "other_imaginary_modes_counted_as_real_per_cm": ["30i"]}, {"point": "intermediate 1", "what": "an intermediate with the bond whole, and a new group other than water on the metal", "molecules": "Ga₂H₂₂N₇O₃F + F⁻", "free_energy_at_25_C_kJ_per_mol": {"ωB97M-V": -95.1, "PBE0-D3(BJ)": -69.9, "r²SCAN-D4": -107.3, "LC-ωPBE-D3(BJ)": -75.2, "ωB97M-V in C-PCM": -65.0}, "energy_without_thermal_terms_by_ωB97M-V_kJ_per_mol": -201.8, "centre": "Ga6", "centre's_charge": 1.2, "centre's_neighbours": [{"atoms": "Ga6–N5", "group": "NH₂(Ga), which leaves", "length_ang": 2.066, "bond_order": 0.46, "charge": -0.92, "hydrogen_bonds_accepted": 0}, {"atoms": "Ga6–N7", "group": "NH₃", "length_ang": 2.154, "bond_order": 0.38, "charge": -0.78, "hydrogen_bonds_accepted": 0, "angle_from_the_leaving_atom": 89}, {"atoms": "Ga6–N8", "group": "NH₂", "length_ang": 1.983, "bond_order": 0.61, "charge": -1.03, "hydrogen_bonds_accepted": 1, "angle_from_the_leaving_atom": 93}, {"atoms": "Ga6–N9", "group": "NH₃", "length_ang": 2.248, "bond_order": 0.32, "charge": -0.77, "hydrogen_bonds_accepted": 0, "angle_from_the_leaving_atom": 174}, {"atoms": "Ga6–F10", "group": "F", "length_ang": 2.01, "bond_order": 0.37, "charge": -0.69, "hydrogen_bonds_accepted": 1, "angle_from_the_leaving_atom": 98}, {"atoms": "Ga6–O12", "group": "OH", "length_ang": 2.0, "bond_order": 0.5, "charge": -1.02, "hydrogen_bonds_accepted": 0, "angle_from_the_leaving_atom": 93}]}, {"point": "saddle 2", "what": "Between the two ends of its descents, Ga6–N5 breaks.", "unstable_mode_per_cm": "74i", "that_mode_mostly_changes": ["N5–Ga6"], "free_energy_at_25_C_kJ_per_mol": {"ωB97M-V": -56.5, "PBE0-D3(BJ)": -41.7, "r²SCAN-D4": -69.5, "LC-ωPBE-D3(BJ)": -43.9, "ωB97M-V in C-PCM": -33.1}, "energy_without_thermal_terms_by_ωB97M-V_kJ_per_mol": -164.2, "centre": "Ga6", "centre's_charge": 1.22, "centre's_neighbours": [{"atoms": "Ga6–N5", "group": "NH₂(Ga), which leaves", "length_ang": 3.022, "bond_order": 0.12, "charge": -0.99, "hydrogen_bonds_accepted": 0}, {"atoms": "Ga6–N7", "group": "NH₃", "length_ang": 2.132, "bond_order": 0.38, "charge": -0.79, "hydrogen_bonds_accepted": 0, "angle_from_the_leaving_atom": 77}, {"atoms": "Ga6–N8", "group": "NH₂", "length_ang": 1.946, "bond_order": 0.65, "charge": -1.0, "hydrogen_bonds_accepted": 1, "angle_from_the_leaving_atom": 168}, {"atoms": "Ga6–N9", "group": "NH₃", "length_ang": 2.073, "bond_order": 0.42, "charge": -0.78, "hydrogen_bonds_accepted": 0, "angle_from_the_leaving_atom": 72}, {"atoms": "Ga6–F11", "group": "F", "length_ang": 1.976, "bond_order": 0.41, "charge": -0.68, "hydrogen_bonds_accepted": 1, "angle_from_the_leaving_atom": 88}, {"atoms": "Ga6–O12", "group": "OH", "length_ang": 1.893, "bond_order": 0.65, "charge": -0.99, "hydrogen_bonds_accepted": 0, "angle_from_the_leaving_atom": 80}]}, {"point": "the products' complex", "molecules": "GaH₁₁N₃O₂F + GaH₁₁N₄O + F⁻", "free_energy_at_25_C_kJ_per_mol": {"ωB97M-V": -101.3, "PBE0-D3(BJ)": -79.5, "r²SCAN-D4": -113.5, "LC-ωPBE-D3(BJ)": -84.6, "ωB97M-V in C-PCM": -75.2}, "energy_without_thermal_terms_by_ωB97M-V_kJ_per_mol": -206.4, "centre": "Ga6", "centre's_charge": 1.25, "centre's_neighbours": [{"atoms": "Ga6–N5", "group": "NH₂(Ga), which leaves", "length_ang": 6.837, "bond_order": 0, "charge": -1.05, "hydrogen_bonds_accepted": 0}, {"atoms": "Ga6–N7", "group": "NH₃", "length_ang": 2.161, "bond_order": 0.35, "charge": -0.77, "hydrogen_bonds_accepted": 0}, {"atoms": "Ga6–N8", "group": "NH₃", "length_ang": 2.093, "bond_order": 0.41, "charge": -0.79, "hydrogen_bonds_accepted": 0}, {"atoms": "Ga6–N9", "group": "NH₃", "length_ang": 2.136, "bond_order": 0.37, "charge": -0.78, "hydrogen_bonds_accepted": 0}, {"atoms": "Ga6–F11", "group": "F", "length_ang": 1.98, "bond_order": 0.39, "charge": -0.68, "hydrogen_bonds_accepted": 1}, {"atoms": "Ga6–O13", "group": "OH", "length_ang": 1.952, "bond_order": 0.54, "charge": -1.01, "hydrogen_bonds_accepted": 0}, {"atoms": "Ga6–O14", "group": "OH", "length_ang": 1.953, "bond_order": 0.55, "charge": -1.0, "hydrogen_bonds_accepted": 0}]}], "barrier": {"at_25_C_kJ_per_mol": {"ωB97M-V": 52.5, "PBE0-D3(BJ)": 52.4, "r²SCAN-D4": 53.0, "LC-ωPBE-D3(BJ)": 56.1, "ωB97M-V in C-PCM": 51.4}, "range_over_the_methods_kJ_per_mol": 4.7, "that_range_as_percent_of_ωB97M-V's_barrier": 9, "by_ωB97M-V_it_runs": "from the reactants' complex to saddle 2", "its_parts_by_ωB97M-V_kJ_per_mol": {"energy_in_a_vacuum": 98.7, "the_continuum": -37.0, "zero_point_energy": -8.8, "thermal_enthalpy": -0.7, "minus_T_times_entropy": 0.2}, "the_same_rise_by_the_structures'_B3LYP-D4_kJ_per_mol": 54.6}, "rates": [{"celsius": 25, "barrier_by_ωB97M-V_kJ_per_mol": 52.5, "log10_of_the_rate_per_second_with_1_mol_per_L_of_etchant": {"ωB97M-V": 3.6, "PBE0-D3(BJ)": 3.6, "r²SCAN-D4": 3.5, "LC-ωPBE-D3(BJ)": 3.0, "ωB97M-V in C-PCM": 3.8}}, {"celsius": 80, "barrier_by_ωB97M-V_kJ_per_mol": 52.6, "log10_of_the_rate_per_second_with_1_mol_per_L_of_etchant": {"ωB97M-V": 5.1, "PBE0-D3(BJ)": 5.1, "r²SCAN-D4": 5.0, "LC-ωPBE-D3(BJ)": 4.6, "ωB97M-V in C-PCM": 5.2}}], "other_minima": [{"point": "intermediate 2", "what": "an intermediate with the bond whole, and a new group other than water on the metal", "molecules": "Ga₂H₂₁N₇O₂F⁺ + F⁻ + OH⁻", "free_energy_at_25_C_kJ_per_mol": {"ωB97M-V": -95.5, "PBE0-D3(BJ)": -81.6, "r²SCAN-D4": -108.1, "LC-ωPBE-D3(BJ)": -86.2, "ωB97M-V in C-PCM": -70.9}, "energy_without_thermal_terms_by_ωB97M-V_kJ_per_mol": -204.9, "centre": "Ga6", "centre's_charge": 1.24, "centre's_neighbours": [{"atoms": "Ga6–N5", "group": "NH₂(Ga), which leaves", "length_ang": 2.089, "bond_order": 0.43, "charge": -0.94, "hydrogen_bonds_accepted": 0}, {"atoms": "Ga6–N7", "group": "NH₃", "length_ang": 2.133, "bond_order": 0.39, "charge": -0.79, "hydrogen_bonds_accepted": 0, "angle_from_the_leaving_atom": 90}, {"atoms": "Ga6–N8", "group": "NH₃", "length_ang": 2.098, "bond_order": 0.41, "charge": -0.79, "hydrogen_bonds_accepted": 0, "angle_from_the_leaving_atom": 93}, {"atoms": "Ga6–N9", "group": "NH₃", "length_ang": 2.122, "bond_order": 0.4, "charge": -0.8, "hydrogen_bonds_accepted": 0, "angle_from_the_leaving_atom": 89}, {"atoms": "Ga6–F11", "group": "F", "length_ang": 1.962, "bond_order": 0.43, "charge": -0.71, "hydrogen_bonds_accepted": 0, "angle_from_the_leaving_atom": 177}, {"atoms": "Ga6–O12", "group": "OH", "length_ang": 1.961, "bond_order": 0.53, "charge": -0.96, "hydrogen_bonds_accepted": 1, "angle_from_the_leaving_atom": 91}]}, {"point": "intermediate 3", "what": "an intermediate with the bond whole, and a new group other than water on the metal", "molecules": "Ga₂H₂₀N₇O₂F + F⁻ + H₂O", "free_energy_at_25_C_kJ_per_mol": {"ωB97M-V": -101.1, "PBE0-D3(BJ)": -85.4, "r²SCAN-D4": -113.9, "LC-ωPBE-D3(BJ)": -89.1, "ωB97M-V in C-PCM": -77.6}, "energy_without_thermal_terms_by_ωB97M-V_kJ_per_mol": -213.6, "centre": "Ga6", "centre's_charge": 1.19, "centre's_neighbours": [{"atoms": "Ga6–N5", "group": "NH₂(Ga), which leaves", "length_ang": 1.974, "bond_order": 0.54, "charge": -0.94, "hydrogen_bonds_accepted": 0}, {"atoms": "Ga6–N7", "group": "NH₂", "length_ang": 1.931, "bond_order": 0.68, "charge": -1.0, "hydrogen_bonds_accepted": 1, "angle_from_the_leaving_atom": 112}, {"atoms": "Ga6–N8", "group": "NH₃", "length_ang": 2.25, "bond_order": 0.32, "charge": -0.79, "hydrogen_bonds_accepted": 0, "angle_from_the_leaving_atom": 88}, {"atoms": "Ga6–N9", "group": "NH₂", "length_ang": 1.923, "bond_order": 0.69, "charge": -1.02, "hydrogen_bonds_accepted": 1, "angle_from_the_leaving_atom": 119}, {"atoms": "Ga6–F10", "group": "F", "length_ang": 2.026, "bond_order": 0.38, "charge": -0.71, "hydrogen_bonds_accepted": 1, "angle_from_the_leaving_atom": 87}]}], "ways_into_side_wells": [{"from": "the reactants' complex", "to": "intermediate 2", "point": "saddle 3", "what": "Between the two ends of its descents, Ga6–F10 forms.", "unstable_mode_per_cm": "95i", "that_mode_mostly_changes": ["Ga6–F10"], "free_energy_at_25_C_kJ_per_mol": {"ωB97M-V": -51.5, "PBE0-D3(BJ)": -41.2, "r²SCAN-D4": -65.3, "LC-ωPBE-D3(BJ)": -43.4, "ωB97M-V in C-PCM": -39.8}, "energy_without_thermal_terms_by_ωB97M-V_kJ_per_mol": -168.5, "centre": "Ga6", "centre's_charge": 1.24, "centre's_neighbours": [{"atoms": "Ga6–N5", "group": "NH₂(Ga), which leaves", "length_ang": 1.988, "bond_order": 0.54, "charge": -0.93, "hydrogen_bonds_accepted": 0}, {"atoms": "Ga6–N7", "group": "NH₃", "length_ang": 2.13, "bond_order": 0.39, "charge": -0.77, "hydrogen_bonds_accepted": 0, "angle_from_the_leaving_atom": 91}, {"atoms": "Ga6–N8", "group": "NH₃", "length_ang": 2.02, "bond_order": 0.48, "charge": -0.81, "hydrogen_bonds_accepted": 0, "angle_from_the_leaving_atom": 104}, {"atoms": "Ga6–N9", "group": "NH₃", "length_ang": 2.166, "bond_order": 0.38, "charge": -0.79, "hydrogen_bonds_accepted": 0, "angle_from_the_leaving_atom": 89}, {"atoms": "Ga6–F10", "group": "F", "length_ang": 2.684, "bond_order": 0.14, "charge": -0.77, "hydrogen_bonds_accepted": 2, "angle_from_the_leaving_atom": 77}, {"atoms": "Ga6–O12", "group": "OH", "length_ang": 1.891, "bond_order": 0.64, "charge": -0.98, "hydrogen_bonds_accepted": 0, "angle_from_the_leaving_atom": 146}]}, {"from": "the reactants' complex", "to": "intermediate 3", "point": "saddle 4", "what": "Between the two ends of its descents, Ga6–F10 forms.", "unstable_mode_per_cm": "108i", "that_mode_mostly_changes": ["Ga6–F10"], "free_energy_at_25_C_kJ_per_mol": {"ωB97M-V": -63.7, "PBE0-D3(BJ)": -51.3, "r²SCAN-D4": -75.3, "LC-ωPBE-D3(BJ)": -56.4, "ωB97M-V in C-PCM": -42.5}, "energy_without_thermal_terms_by_ωB97M-V_kJ_per_mol": -164.6, "centre": "Ga6", "centre's_charge": 1.21, "centre's_neighbours": [{"atoms": "Ga6–N5", "group": "NH₂(Ga), which leaves", "length_ang": 1.961, "bond_order": 0.58, "charge": -0.92, "hydrogen_bonds_accepted": 0}, {"atoms": "Ga6–N7", "group": "NH₂", "length_ang": 1.923, "bond_order": 0.68, "charge": -0.98, "hydrogen_bonds_accepted": 1, "angle_from_the_leaving_atom": 120}, {"atoms": "Ga6–N8", "group": "NH₃", "length_ang": 2.026, "bond_order": 0.47, "charge": -0.79, "hydrogen_bonds_accepted": 0, "angle_from_the_leaving_atom": 121}, {"atoms": "Ga6–N9", "group": "NH₂", "length_ang": 1.945, "bond_order": 0.66, "charge": -1.05, "hydrogen_bonds_accepted": 1, "angle_from_the_leaving_atom": 99}, {"atoms": "Ga6–F10", "group": "F", "length_ang": 2.474, "bond_order": 0.18, "charge": -0.79, "hydrogen_bonds_accepted": 1, "angle_from_the_leaving_atom": 77}]}], "net_reaction": {"about": "That bond's reaction with the neutral reagent, between separate molecules in the continuum with no explicit water, each at 1 mol/L but for water, which is pure. The form of [NH2][Ga]([NH2])(<-[NH3])[NH][Ga]([NH2])([NH2])<-[NH3] that is used has NH₂(Ga) and NH₂(Ga)(Ga) in place of the named form's NH(Ga)(Ga) and NH₃(Ga), since none was found that is clearly lower by ωB97M-V. Against eight measured equilibria, ωB97M-V's net reactions are 28 kJ/mol (109%) too favourable for the four in which HF replaces a borate's OH, and 6 (47%) off on average for the rest. Against the NBS tables (Wagman et al., J. Phys. Chem. Ref. Data 11, Suppl. 2, 1982), ωB97M-V in SMD hydrates a lone HF 14 kJ/mol (43%) too weakly, and a water 4 kJ/mol (16%) too strongly, which by itself makes the side with HF too high.", "smiles": "F + [NH2][Ga]([NH2])(<-[NH3])[NH][Ga]([NH2])([NH2])<-[NH3] >> [NH2][Ga]([NH2])(<-[NH3])[F] + [NH2][Ga]([NH2])([NH2])<-[NH3]", "free_energy_at_25_C_kJ_per_mol": {"ωB97M-V": -75.5, "PBE0-D3(BJ)": -66.3, "r²SCAN-D4": -74.8, "LC-ωPBE-D3(BJ)": -71.4, "CCSD(T)": -70.9, "ωB97M-V in C-PCM": -75.9}, "energy_without_thermal_terms_by_ωB97M-V_kJ_per_mol": -58.2}, "other_saddles_or_held_points": {"about": "These are the structures' own B3LYP-D4 energies, with no thermal terms, above the reactants' complex. None is on the paths above.", "list": [{"between": ["an intermediate with the bond whole, and a new group other than water on the metal", "an intermediate with the bond whole, and a new group other than water on the metal"], "is_a_saddle": true, "energy_kJ_per_mol": 71.6, "changing_bonds_ang": ["N–H 1.42", "O–H 1.12"]}, {"between": ["the products' complex", "intermediate 2"], "is_a_saddle": true, "energy_kJ_per_mol": 73.9, "changing_bonds_ang": ["N–Ga 3.13"]}, {"between": ["intermediate 1", "an intermediate with the bond whole, and a new group other than water on the metal"], "is_a_saddle": true, "energy_kJ_per_mol": 81.1, "changing_bonds_ang": ["Ga–F 2.71"]}, {"between": ["intermediate 2", "an intermediate with the bond whole, and a new group other than water on the metal"], "is_a_saddle": true, "energy_kJ_per_mol": 88.7, "changing_bonds_ang": ["Ga–F 2.97"]}, {"between": ["intermediate 3", "an intermediate with the bond whole, and a new group other than water on the metal"], "is_a_saddle": true, "energy_kJ_per_mol": 96.3, "changing_bonds_ang": ["Ga–F 2.58"]}, {"between": ["the products' complex", "intermediate 3"], "is_a_saddle": true, "energy_kJ_per_mol": 105.9, "changing_bonds_ang": ["N–Ga 3.46"]}, {"between": ["the products' complex", "an intermediate with the bond whole, and a new group other than water on the metal"], "is_a_saddle": true, "energy_kJ_per_mol": 118.2, "changing_bonds_ang": ["N–Ga 3.05"]}, {"between": ["the products' complex", "an intermediate with the bond whole, and a new group other than water on the metal"], "is_a_saddle": true, "energy_kJ_per_mol": 121.6, "changing_bonds_ang": ["N–Ga 2.99"]}, {"between": ["the products' complex", "an intermediate with the bond whole, and a new group other than water on the metal"], "is_a_saddle": true, "energy_kJ_per_mol": 124.0, "changing_bonds_ang": ["N–Ga 3.07"]}]}, "starts_in_the_search": 10296, "series": ["M(NH₂)₂(NH₃)–NHM(NH₂)₂(NH₃), in which what changes is the element M", "Ga(NH₂)₂(NH₃)–NHGa(NH₂)₂(NH₃) with each etchant"], "structures_ang": {"the separate cluster": ["N -0.161 -0.317 2.131", "Ga 1.356 0.377 0.970", "N 2.250 1.634 2.063", "N 2.482 -0.976 0.293", "N 0.289 1.063 -0.552", "Ga -1.104 -0.183 -1.338", "N -1.693 0.752 -2.899", "N -2.256 -0.452 0.192", "N -0.388 -1.879 -1.825", "H -0.402 0.331 2.886", "H 0.068 -1.213 2.569", "H 3.050 2.081 1.611", "H 1.652 2.385 2.413", "H 3.032 -1.467 1.000", "H -2.838 -1.287 0.097", "H 2.002 -1.683 -0.264", "H 0.930 1.347 -1.298", "H -2.052 1.689 -2.703", "H -2.434 0.265 -3.408", "H -2.904 0.325 0.345", "H -1.021 -0.449 1.523", "H -0.051 -2.433 -1.036", "H 0.375 -1.839 -2.503", "H -0.183 1.927 -0.266"], "the reactants' complex": ["N 1.885 0.242 -2.252", "Ga 1.401 1.017 -0.295", "N -0.461 1.637 -1.079", "N 0.777 1.739 1.630", "N 0.655 -0.880 0.208", "Ga -1.249 -1.350 0.479", "N -1.502 -1.673 -1.663", "N -1.056 -0.946 2.649", "N -1.859 -3.126 0.834", "F -1.922 1.701 2.416", "F -0.590 0.244 -3.499", "O 3.138 0.434 0.441", "O -2.487 0.073 0.359", "O 2.047 2.811 -0.813", "H 2.532 0.874 -2.727", "H 2.338 -0.673 -2.218", "H -0.538 2.654 -1.071", "H -0.568 1.306 -2.055", "H 1.224 1.183 2.362", "H 1.136 2.690 1.738", "H 1.169 -1.121 1.059", "H 1.024 -1.526 -0.493", "H -1.164 -0.933 -2.312", "H -2.497 -1.803 -1.858", "H -1.692 -1.529 3.197", "H -0.121 -1.085 3.036", "H -1.534 -3.526 1.715", "H -1.662 -3.810 0.103", "H -0.238 1.768 1.849", "H -1.260 1.245 -0.557", "H 3.797 1.136 0.362", "H 1.030 0.162 -2.838", "H -2.381 0.683 1.127", "H -1.043 -2.541 -1.949", "H -1.329 0.042 2.800", "H 3.003 2.882 -0.686"], "saddle 1": ["N -1.858 0.779 0.787", "Ga -1.660 -0.993 -0.351", "N -2.620 0.129 -1.973", "N -0.664 -1.935 1.274", "N 0.137 -0.224 -1.052", "Ga 1.763 0.327 0.050", "N 1.028 2.299 0.106", "N 2.158 -1.524 0.557", "N 3.057 1.035 1.647", "F 0.446 0.594 2.229", "F -1.285 2.548 -1.419", "O 2.994 0.784 -1.387", "O -3.424 -1.549 0.351", "O -1.537 -2.644 -1.436", "H -1.781 1.583 0.148", "H -2.732 0.852 1.307", "H -3.635 0.172 -1.870", "H -2.244 1.094 -1.938", "H 0.366 -1.940 1.109", "H -0.796 -1.406 2.138", "H 0.503 -0.918 -1.707", "H -0.107 0.582 -1.631", "H -1.055 0.806 1.448", "H 0.202 2.455 -0.509", "H 3.043 -1.649 1.050", "H -1.067 -2.470 -2.263", "H 3.842 0.420 1.869", "H 2.385 1.013 2.422", "H 0.731 2.464 1.070", "H 1.742 2.990 -0.131", "H 3.492 -0.006 -1.636", "H 3.423 1.984 1.554", "H -2.428 -0.256 -2.900", "H -3.650 -2.392 -0.065", "H 2.218 -2.114 -0.278", "H -0.987 -2.891 1.430"], "intermediate 1": ["N -1.929 0.650 0.894", "Ga -1.741 -0.988 -0.437", "N -2.609 0.338 -1.945", "N -0.796 -2.148 1.096", "N 0.112 -0.275 -0.980", "Ga 1.650 0.304 0.273", "N 1.076 2.360 -0.022", "N 2.090 -1.561 0.780", "N 3.257 1.156 1.594", "F 0.587 0.518 1.965", "F -1.549 2.740 -0.974", "O 2.924 0.565 -1.246", "O -3.535 -1.562 0.166", "O -1.687 -2.520 -1.698", "H -2.767 0.636 1.474", "H -1.088 0.652 1.494", "H -2.333 0.091 -2.897", "H -3.630 0.340 -1.921", "H -1.079 -1.861 2.034", "H -1.029 -3.138 1.004", "H 0.546 -1.023 -1.525", "H -0.018 0.478 -1.659", "H -1.910 1.525 0.345", "H 0.112 2.485 -0.392", "H 2.680 -1.621 1.614", "H -1.053 -2.347 -2.408", "H 4.102 0.583 1.556", "H 2.936 1.163 2.564", "H 1.123 2.874 0.860", "H 1.715 2.825 -0.670", "H 3.495 -0.213 -1.291", "H 3.536 2.111 1.359", "H -2.277 1.302 -1.747", "H -3.774 -2.351 -0.340", "H 2.617 -2.041 0.045", "H 0.245 -2.045 1.036"], "saddle 2": ["N -1.388 -1.374 -2.164", "Ga 0.783 -1.129 -2.174", "N 3.001 -0.900 -2.222", "N 1.002 -2.703 -1.090", "N 0.561 0.577 -1.322", "Ga -0.473 -0.013 1.455", "N 0.891 1.591 1.787", "N -1.185 0.006 3.267", "N -1.741 1.380 0.589", "F -0.868 3.779 1.710", "F -1.723 -1.303 0.633", "O 0.974 -1.230 1.364", "O -1.894 2.601 3.843", "O 0.885 -1.241 -4.080", "H -1.651 -1.381 -1.164", "H -1.729 -2.238 -2.591", "H 3.470 -1.716 -2.622", "H 3.284 -0.093 -2.781", "H -1.886 -0.602 -2.612", "H 1.866 -3.218 -1.261", "H 0.239 -3.378 -1.163", "H 1.431 1.102 -1.223", "H 0.395 2.500 1.820", "H -0.069 1.187 -1.847", "H -0.480 -0.298 3.943", "H -1.654 1.636 3.656", "H -2.711 1.176 0.836", "H -1.665 1.337 -0.427", "H -1.519 2.346 0.900", "H 1.582 1.631 1.037", "H 3.389 -0.764 -1.286", "H -1.960 -0.652 3.371", "H 0.955 -1.787 0.546", "H 0.009 -1.395 -4.458", "H -1.523 3.093 3.065", "H 1.402 1.471 2.664"], "the products' complex": ["N 0.694 -1.730 -0.615", "Ga -0.371 -2.335 1.025", "N -1.127 -0.811 1.929", "N -2.211 -2.177 -0.431", "N -0.724 -4.213 1.094", "Ga 0.891 2.241 -0.484", "N 0.693 2.839 1.583", "N -0.916 1.217 -0.226", "N 1.083 1.347 -2.415", "F -1.033 -0.522 -2.477", "F 1.856 0.659 0.213", "O 1.297 -2.477 2.093", "O -0.133 3.772 -1.131", "O 2.587 3.192 -0.656", "H 1.327 -2.465 -0.937", "H 1.266 -0.913 -0.334", "H -0.734 -0.682 2.863", "H -2.141 -0.864 2.045", "H -1.981 -1.551 -1.218", "H -2.474 -3.080 -0.830", "H -3.045 -1.806 0.028", "H -0.344 -4.665 1.927", "H 1.004 2.086 2.201", "H -1.710 -4.470 1.037", "H -0.944 0.586 0.605", "H -1.120 0.628 -1.050", "H 1.037 2.048 -3.157", "H 1.985 0.874 -2.505", "H 0.340 0.645 -2.589", "H -0.266 3.073 1.849", "H 0.111 -1.419 -1.412", "H 1.734 -1.616 2.145", "H 1.271 3.657 1.790", "H -1.682 1.886 -0.131", "H 0.483 4.466 -1.404", "H 3.297 2.577 -0.425"], "intermediate 2": ["N -2.471 -1.193 -0.981", "Ga -0.425 -1.174 -1.657", "N 1.670 -1.023 -2.301", "N -0.060 -2.864 -0.833", "N -0.111 0.507 -0.655", "Ga 0.868 0.477 1.190", "N 1.606 2.443 0.818", "N 0.011 -1.360 1.727", "N -0.818 1.419 2.069", "F -2.711 -0.650 1.725", "F 1.757 0.556 2.937", "O 2.444 -0.366 0.381", "O -1.072 -0.973 -3.431", "O -0.825 3.866 0.526", "H -2.576 -1.007 0.042", "H -2.921 -2.090 -1.179", "H 1.861 -0.255 -2.948", "H 2.195 -0.837 -1.428", "H -3.018 -0.484 -1.474", "H -0.860 -3.498 -0.807", "H 0.715 -3.382 -1.247", "H 0.441 1.127 -1.253", "H 2.170 2.766 1.607", "H -0.998 0.998 -0.533", "H 0.125 -2.057 0.965", "H -1.008 -1.240 1.870", "H -0.666 1.581 3.066", "H -1.646 0.805 1.969", "H -0.994 2.338 1.619", "H 0.806 3.106 0.694", "H 2.043 -1.874 -2.727", "H 0.423 -1.732 2.583", "H 3.194 -0.260 0.980", "H -0.341 -0.947 -4.064", "H -1.006 4.787 0.762", "H 2.199 2.491 -0.012"], "intermediate 3": ["N 1.927 -0.531 -1.951", "Ga 1.476 1.053 -0.542", "N -0.319 1.435 -1.644", "N 0.795 2.578 0.844", "N 0.532 -0.327 0.654", "Ga -1.380 -0.229 1.136", "N -1.909 -1.692 2.280", "N -1.813 -1.518 -0.656", "N -2.456 1.157 0.348", "F -0.844 1.011 2.647", "F 0.689 -2.852 -0.873", "O 3.133 0.738 0.482", "O -0.139 -3.705 1.511", "O 2.284 2.404 -1.725", "H 1.502 -1.434 -1.668", "H 2.938 -0.670 -2.000", "H -0.516 0.726 -2.354", "H -1.152 1.483 -1.016", "H 0.217 2.154 1.587", "H 1.592 3.035 1.290", "H 1.051 -0.297 1.533", "H 0.713 -1.257 0.260", "H -2.845 -2.042 2.063", "H -1.929 -1.427 3.267", "H -0.976 -2.090 -0.859", "H -2.593 -2.158 -0.496", "H -2.731 1.875 1.020", "H -3.313 0.816 -0.090", "H 0.241 3.315 0.403", "H -0.234 2.325 -2.137", "H 3.831 1.350 0.213", "H 1.615 -0.319 -2.901", "H -0.769 -2.985 1.819", "H 0.183 -3.404 0.623", "H -2.037 -0.990 -1.501", "H 3.236 2.469 -1.567"], "saddle 3": ["N 0.852 -2.053 -1.039", "Ga 1.057 -0.164 -1.409", "N -0.879 -0.309 -2.626", "N 1.844 0.715 -2.920", "N -0.008 1.018 -0.173", "Ga -0.892 0.172 1.394", "N 0.973 -0.614 2.059", "N -1.430 -1.651 0.709", "N -2.784 0.971 0.707", "F 0.355 2.282 2.487", "F -3.271 -0.957 -1.216", "O -1.460 0.410 3.183", "O 2.626 0.102 -0.158", "O 2.791 2.207 1.582", "H 1.716 -2.483 -0.705", "H 0.556 -2.593 -1.854", "H -0.768 -1.000 -3.370", "H -1.066 0.581 -3.094", "H 2.864 0.674 -2.933", "H 1.521 0.380 -3.829", "H 0.611 1.730 0.219", "H -0.697 1.536 -0.720", "H 0.924 -1.596 2.338", "H 1.705 -0.514 1.332", "H -2.223 -1.566 0.040", "H -0.610 -2.009 0.159", "H -3.092 0.400 -0.107", "H -2.750 1.954 0.429", "H 2.787 1.452 0.939", "H 1.273 -0.078 2.874", "H -0.881 1.155 3.434", "H -3.500 0.892 1.432", "H -1.740 -0.561 -2.105", "H 3.405 -0.393 -0.447", "H -1.669 -2.325 1.439", "H 1.860 2.237 1.949"], "saddle 4": ["N 0.197 1.355 -1.711", "Ga 0.262 -0.749 -1.927", "N -0.960 -0.427 -3.730", "N -1.625 -0.915 -0.941", "N 1.257 -0.855 -0.099", "Ga 0.521 -0.089 1.549", "N 1.676 0.198 3.059", "N -0.745 1.492 1.501", "N -0.823 -1.444 1.923", "F 1.759 1.813 0.565", "F -2.402 1.754 -0.658", "O 0.281 -2.690 -2.254", "O 0.336 1.845 4.729", "O 1.885 -0.508 -3.009", "H 0.488 1.833 -2.564", "H -0.753 1.676 -1.462", "H -1.764 0.189 -3.587", "H -1.322 -1.315 -4.085", "H -1.513 -1.252 0.035", "H -2.085 0.012 -0.886", "H 1.436 -1.848 0.070", "H 2.172 -0.427 -0.253", "H 1.911 -0.679 3.529", "H 2.560 0.628 2.781", "H -1.409 1.559 0.693", "H -1.297 1.538 2.360", "H -0.427 -2.375 2.073", "H -1.397 -1.247 2.746", "H -2.251 -1.556 -1.429", "H -0.396 -0.016 -4.478", "H -0.226 -3.149 -1.570", "H 0.837 1.638 -0.941", "H 0.820 1.862 5.567", "H 0.873 1.217 4.127", "H -0.136 2.313 1.463", "H 2.260 -1.381 -3.188"]}, "run_times": ["search by a learned potential (OrbMol-v2) plus a model of solvation (36 atoms): 782 s on 32 vCPUs (AMD EPYC).", "convergence of saddles, with the descents to their ends, by B3LYP-D4 in C-PCM water, in PySCF, 18 runs (36 atoms): 624 to 1,826 s each on 16 vCPUs (AMD EPYC, Intel Xeon).", "relaxation of the lowest candidates by B3LYP-D4 in C-PCM water, in PySCF, 12 runs (36 atoms): 176 to 1,000 s each on 16 vCPUs (AMD EPYC, Intel Xeon).", "search by a learned potential (OrbMol-v2) plus a model of solvation, 9 runs (12 to 36 atoms): 23 to 3,203 s each on 16 vCPUs (AMD EPYC, Intel Xeon).", "vibrations by B3LYP-D4 in C-PCM water, in PySCF, 9 runs (36 atoms): 1,292 to 2,187 s each on 32 vCPUs (AMD EPYC, Intel Xeon).", "def2-TZVPD single points in PySCF, in four functionals in SMD water, and in ωB97M-V also in C-PCM and a vacuum, 14 runs (36 atoms): 1,175 to 1,716 s each on 8 vCPUs (AMD EPYC, Intel Xeon).", "relaxation of the lowest candidates by B3LYP-D4 in C-PCM water, in PySCF, 2 runs (24 atoms): 410 to 470 s each on 8 vCPUs (AMD EPYC, Intel Xeon).", "vibrations by B3LYP-D4 in C-PCM water, in PySCF, 2 runs (24 atoms): 735 to 907 s each on 16 vCPUs (AMD EPYC).", "def2-TZVPD single points in PySCF, in four functionals in SMD water, and in ωB97M-V also in C-PCM and a vacuum, 7 runs (2 to 24 atoms): 11 to 641 s each on 4 vCPUs (AMD EPYC, Intel Xeon).", "relaxation of the lowest candidates by B3LYP-D4 in C-PCM water, in PySCF, 7 runs (2 to 14 atoms): 12 to 138 s each on 4 vCPUs (AMD EPYC, Intel Xeon).", "vibrations by B3LYP-D4 in C-PCM water, in PySCF, 6 runs (2 to 14 atoms): 7 to 342 s each on 4 vCPUs (AMD EPYC, Intel Xeon).", "search by a learned potential (OrbMol-v2) plus a model of solvation (2 atoms): 11 s on 4 vCPUs (AMD EPYC)."]}